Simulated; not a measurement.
{"series": "RhCl(CO)* → RhCl* + CO* on RhAl(110)", "what_changes": "the layer that covers the face", "about": "These values are gathered from the members' own records, and the series may have further members that aren't given here. A pair of members is compared in the methods that have both. The methods disagree on it if two put it in opposite orders, each by more than any stated margin, and it's otherwise too close to tell if one is within that margin. Signs are counted likewise. A percentage is null where the mean size is within the margin. Agreement between methods doesn't show that they're right.", "quantities": [{"quantity": "the top above the reactants, in eV", "methods_and_checks": ["Plane-wave PAW DFT. rev-vdW-DF2 made the structures and vibrations, from starts that learned potentials proposed, and r²SCAN+rVV10, optB88-vdW and RPBE are single points on those structures. optB88-vdW is close kin to rev-vdW-DF2, so their agreement shows little. RPBE has no dispersion, so it binds large fragments too weakly, to the slab and to each other. A star marks what is adsorbed. Energies are electronic, with no zero-point energy unless they say so. PET-MAD ran with D3 dispersion. A covered cell keeps its whole layer, and no barrier to getting through that is counted. Against 15 barriers of small molecules on Ru, Rh, Ir and NiAl, derived from measurements (three are those of functionals that match molecular beams, one of them RPBE), the mean absolute error was 0.41 eV (46% of the mean size) in rev-vdW-DF2, 0.50 (55%) in r²SCAN+rVV10, 0.35 (39%) in optB88-vdW and 0.16 (18%) in RPBE. On average rev-vdW-DF2 put the 7 from the gas 0.56 eV (77%) too low, the 5 splittings on the surface 0.29 eV (31%) too low and the 3 recombinations 0.28 eV (22%) too high. In rev-vdW-DF2, 29 differences between them of over 0.2 eV (0.87 on average) were 58% off, and 86% had the right sign. So rev-vdW-DF2 missed our pass mark (0.2 eV and 25%, with differences under 50% off and 85% right in sign). RPBE met it. Trends between faces are barely tested. No measured case had a halogen, a precursor or a large ligand, or was on Mo or a silicide. That check is of clean faces. Among spectators only two values were checked, water's binding among O on Ru and CO's barrier to burning among O on Rh (with 0.44 of a layer, against the measured 0.5), and the mean absolute error was 0.18 eV (20% of the mean size) in rev-vdW-DF2, 0.33 (37%) in r²SCAN+rVV10, 0.18 (21%) in optB88-vdW and 0.27 (30%) in RPBE. These are too few for a pass."], "members": [{"member": "none", "rev-vdW-DF2": 0.88, "r²SCAN+rVV10": 0.84, "optB88-vdW": 0.89, "RPBE": 0.93}, {"member": "Cl*, 4 in the cell, or 4.0 a nm²", "note": "Its own record lists doubts. ", "rev-vdW-DF2": 1.05, "r²SCAN+rVV10": 1.0, "optB88-vdW": 1.07, "RPBE": 1.13}], "agreement": {"margin": 0.05, "all methods but RPBE": {"on_each_member's_sign": {"agree": 2, "disagree": 0}, "on_each_pair's_order": {"agree": 1, "disagree": 0}}, "all methods": {"on_each_member's_sign": {"agree": 2, "disagree": 0}, "on_each_pair's_order": {"agree": 1, "disagree": 0}}, "r²SCAN+rVV10 against rev-vdW-DF2": {"on_each_member's_sign": {"agree": 2, "disagree": 0}, "on_each_pair's_order": {"agree": 1, "disagree": 0}, "mean_difference": -0.045, "mean_absolute_difference_as_percent_of_the_mean_size": 4.7, "mean_absolute_difference_in_changes_between_members_as_percent_of_their_mean_size": 5.9}, "optB88-vdW against rev-vdW-DF2": {"on_each_member's_sign": {"agree": 2, "disagree": 0}, "on_each_pair's_order": {"agree": 1, "disagree": 0}, "mean_difference": 0.015, "mean_absolute_difference_as_percent_of_the_mean_size": 1.6, "mean_absolute_difference_in_changes_between_members_as_percent_of_their_mean_size": 5.9}, "RPBE against rev-vdW-DF2": {"on_each_member's_sign": {"agree": 2, "disagree": 0}, "on_each_pair's_order": {"agree": 1, "disagree": 0}, "mean_difference": 0.065, "mean_absolute_difference_as_percent_of_the_mean_size": 6.7, "mean_absolute_difference_in_changes_between_members_as_percent_of_their_mean_size": 17.6}}}]}